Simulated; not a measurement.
{"formula": "Y3Rh2Cu", "space_group": "P-3m1", "property": "optical response and colour of a metal", "method": {"name": "r²SCAN", "program": "dft", "known_error": "In our tests on 21 metals, its reflectance near 633 nm missed the measured one by 4 percentage points in the median, but by 19 to 28 in copper, TiN and AuAl₂, and in an earlier test by 38 in VN."}, "notes": ["The spectrum is that of independent particles, without local fields or spin–orbit coupling. The free electrons' damping isn't calculated, but taken as 0.1 eV. The transitions between bands are smeared by 0.1 eV, and their lifetimes, which would smooth peaks and dips, are left out.", "A reflectance is a flat surface's at normal incidence, and the colour is that of its mirror reflection in daylight. They and ε are means over polarisations. The film is free-standing and has that mean ε, and the sunlight is AM1.5G. The sphere is far smaller than the wavelength, and a value for a range is a mean over photon energy.", "The lowest plasmon is taken as the first energy at which ε₁ rises through zero with an ε₂ under 2, or under 5 if that zero is sharp. The strongest peak of energy loss can lie far higher. Over 8 eV ε₁ often grazes zero, so the plasmon can be many eV wide, and another zero could have counted. Its energy hasn't been tested against measurement."], "structure": {"cell": {"a": 4.847, "c": 11.913}, "sites": [["Y", "2c", 0, 0, 0.2476], ["Y", "2d", "1/3", "2/3", 0.0817], ["Y", "2d", "1/3", "2/3", 0.5835], ["Rh", "1a", 0, 0, 0], ["Rh", "1b", 0, 0, 0.5], ["Rh", "2d", "1/3", "2/3", 0.833], ["Cu", "2d", "1/3", "2/3", 0.3313]], "relaxed_in": "r²SCAN", "starting_structure": "a calculated one from the Alexandria database"}, "values": {"unscreened_plasma_energy_of_free_electrons_eV": 4.41, "polarisation_of_plasmon_and_onset": "none, as they are those of the mean ε", "lowest_plasmon_eV": 11.64, "interband_onset_eV": null, "reflectance_percent": {"450 nm": 38, "550 nm": 44, "633 nm": 55, "650 nm": 56}, "permittivity_at_633_nm": {"ε1": -4.9, "ε2": 10}, "interband_ε2": {"0.5 eV": 79, "0.75 eV": 38, "1 eV": 28, "1.25 eV": 18, "1.5 eV": 14, "2 eV": 9.7, "3 eV": 8.0, "5 eV": 10}, "plasmonic_quality_−ε1/ε2_at_633_nm": 0.48, "colour_CIELAB": {"L*": 73, "a*": 6, "b*": 9, "C*": 11}, "sunlight_absorbed_by_an_opaque_piece_percent": 40, "daylight_through_a_10_nm_film_percent": 43, "width_of_hyperbolic_range_eV": 0.0, "absorption_of_a_small_sphere_in_water_um2_per_um3": {"400 to 700 nm": 25, "700 to 1350 nm": 6.5}, "mean_interband_ε2_from_800_to_2500_nm": 30}, "ground_state": {"method": "r²SCAN", "program": "dft", "energy_above_hull_meV_per_atom": 17, "magnetic_order": "none"}, "notes_on_the_results": {"notes": ["The mean ε₁ first rises through zero at 2.50 eV, but with an ε₂ of 8.8 that is too damped to count as a plasmon. The lowest zero that is sharp, or has little loss, is the plasmon at 11.64 eV.", "Up to 8 eV, the mean ε₂ of the transitions between bands has a local peak of 10 at 5.2 eV. It is already over 1 at 0.3 eV, the lowest energy that is looked at, so no onset is given. A clear window, in which it stays under 1 just above the plasmon, is looked for only where the plasmon lies under 5 eV.", "The absorption of a small sphere of it in water has no strong, clear peak between 0.5 and 5 eV. The sphere's plasmon needs ε₁ near −3.5 and a small ε₂.", "From 4.96 eV to 5.18 eV, ε₁ is negative for one polarisation and positive for another, and that is the widest of several such stretches. But to count as hyperbolic it has to be larger in size than ε₂ in both, and no such range is 0.05 eV wide. Within that stretch it comes nearest at 5.14 eV, where ε is 0.28 + 11i across c and −0.24 + 9.8i along c."]}, "run_times": {"this_property": ["r²SCAN single point with independent-particle optics (12 atoms, 243 k-points, 208 bands, k·p interpolation between the k-points): 2.1 min on 4 vCPUs (AMD EPYC)."]}}